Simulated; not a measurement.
{"formula": "Rb2KAl3F12", "space_group": "R-3m", "property": "band gap", "method": {"name": "HSE06, without phonons or spin–orbit coupling, but for the values that name the coupling", "program": "dft"}, "notes": ["HSE06's band edges were sought on its k-mesh, at points where the ground state's bands lie at or near their edges, and where its own levels pointed to a narrower gap. So a place that symmetry doesn't fix is usually taken from those bands, and is only rough.", "Coordinates of k are in the reciprocal axes of the conventional cell."], "structure": {"cell": {"a": 7.041, "c": 17.931}, "sites": [["Rb", "6c", 0, 0, 0.3811], ["K", "3a", 0, 0, 0], ["Al", "9d", 0.5, 0, 0.5], ["F", "18h", 0.1252, 0.8748, 0.1553], ["F", "18h", 0.1471, 0.8529, 0.7367]], "relaxed_in": "r²SCAN", "starting_structure": "a calculated one from the Alexandria database"}, "values": {"band_gap_eV": 9.23, "gap_type": "indirect", "valence_top_at": "near k = (0.17, 0, 1.33)", "conduction_bottom_at": "Γ", "least_direct_gap_eV": 9.28, "least_direct_gap_at": "Γ", "band_gap_with_spin_orbit_eV": 9.22}, "ground_state": {"method": "r²SCAN", "program": "dft", "energy_above_hull_meV_per_atom": 5, "band_gap_eV": 7.91, "magnetic_order": "none"}, "notes_on_the_results": {"notes": ["The gap with spin–orbit coupling is HSE06's, less the 0.01 eV that the coupling takes from the gap in r²SCAN on this structure."], "on_the_method": {"known_error": "In our tests on 19 halides to which it gave over 6 eV, HSE06 was 2 eV narrower than the measured gap on average."}}, "run_times": {"this_property": ["HSE06 single point with band energies (18 atoms, 3×3×3 k-mesh, bands at 4 k-points): 24 s on 16 vCPUs (Intel Xeon).", "r²SCAN+SOC single point with band energies (18 atoms, 50 k-points, with a search for the band edges over many further k-points): 20 s on 16 vCPUs (Intel Xeon).", "Together these used 12 vCPU-minutes.", "Of these, the runs added for a study of the band edges with spin–orbit coupling (methods run: r²SCAN+SOC) used 5.3 vCPU-minutes.", "A calculation may also rest on runs that weren't added for it."]}}